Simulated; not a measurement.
{"material": "amorphous Ho₀.₇Mg₀.₃O₁.₃₅ on Si₃Ge", "family": "amorphous insulators on silicon, germanium and other cubic channels", "design": {"channel": "Si3Ge", "host": "Ho", "guest": "Mg", "share": 0.3, "nitrogen": 0}, "what": "one periodic stack of amorphous Ho₀.₇Mg₀.₃O₁.₃₅ and Si₃Ge(001), with two interfaces", "formula": "Ho36Mg15Ge24O85Si64", "method": "A stack is periodic, with two abrupt interfaces on Si₃Ge(001), and has no native oxide, interlayer, hydrogen or fixed charge. The insulator has just enough extra anions to take the electrons of the faces' cut bonds. The channel is an unstrained, ordered cell of eight atoms, and not a random alloy. The insulator was melted and quenched between the faces by the learned potential PET-MAD, with every mass set to 25 u, under restraints that keep the channel whole, its back bonds free of anions, the anions apart and the film unpolarised. Then r²SCAN relaxed it for up to about eight steps at one k-point, with the channel's inner planes held, and lined up the two sides by the potentials at their atoms. The insulator's edges are medians over 6 cells of the glass alone, which PET-MAD quenched and r²SCAN relaxed. They are from PBE0 with 1/ε∞ of exact exchange, in one snapshot of PET-MAD's zero-point and 300 K vibrations. The channel's edges are HSE06's at r²SCAN's lattice, with the valence edge raised as spin–orbit coupling raises r²SCAN's. The code is our DFT code, but for the channel's lattice and spin–orbit shift and the glass's ε∞, which are VASP's.", "check_against_measurements": {"summary": "This method failed its check, against internal photoemission from one group on 12 channels and photoemission from seven groups on silicon. Between channels, a change in the insulator's conduction edge over the channel's valence edge was 0.68 eV off (root mean square), where 0.5 was allowed and predicting no change gives 0.70. A change of insulator was 0.69 eV off for electrons, against 0.64, and 0.87 for holes, against 0.92. Without silica, both were about twice as far off as predicting no change. Against internal photoemission, the conduction edges of insulators other than silica lay 0.5 eV too low on silicon, on average, and 0.5 eV too high on germanium. Barriers for holes were 0.7 eV too high on average, and Al₂O₃'s and HfO₂'s on silicon 0.9 to 2.3 eV too high. Nine of the alloy channels weren't compared, SiGe among them. The channel's gap, which the barrier for electrons subtracts, is unchecked, as are the density, the permittivity and the bonds.", "properties": {}}, "known_limit": "Where our DFT code holds a lanthanide's 4f shell in the core, it uses pslibrary's PAW files with an added f projector. That projector was set by agreement with VASP, so a repeat in VASP isn't wholly independent.", "caveats": ["The potential feels no long-range field, and it sets where the ions near the interface end up, and so the interface's dipole. Melting eight pairs again in r²SCAN moved their mean barriers by up to 0.7 eV, and the standard errors leave that out.", "A stack has a gap if r²SCAN gives it over 0.3 eV at its one k-point. The others are averaged in, and the mean is unsound if they are the majority.", "The learned potential treated Ho as Y. DFT has Ho with its 4f shell in the core, so the edges leave out any 4f levels.", "By our own rule, a cell is partly crystallised if its cations' strongest Bragg peak is over half a perfect crystal's. Glassy ones have 0.15 to 0.4 of it, and some lie between.", "The hybrid's gaps of these glasses can miss those of real films by about 2 eV either way. Silica's is 9.9 eV against a measured 8.9 (Afanas'ev and Stesmans, 2000)."], "this_stack": {"electron_barrier_ev": 1.676, "hole_barrier_ev": 2.951, "r2scan_gap_at_one_k_point_ev": 1.201}, "mean_of_all_stacks": {"electron_barrier_ev": 1.825, "hole_barrier_ev": 2.802, "percent_with_a_gap": 90.0}, "partly_crystallised": false, "strongest_bragg_peak_of_the_cations": 0.227, "mean_atom_of_the_channel_faces": {"bonds_to_insulator_anions": 2.062, "bonds_to_insulator_cations": 0.0, "bonds_along_the_face": 0.0, "share_with_under_four_bonds": 0.0}, "largest_force_left_ev_angstrom": 0.105, "quench_ps": 13.8, "structure_from_learned_potential": {"lattice_angstrom": [[10.99, 0.0, 0.0], [0.0, 10.99, 0.0], [0.0, 0.0, 32.229]], "sites_fractional": [["Si", 0.0205, 0.0243, 0.4302], ["Si", 0.231, 0.2267, 0.4254], ["Si", 0.9704, 0.4895, 0.4236], ["Si", 0.2733, 0.7659, 0.4272], ["Si", 0.4653, 0.9838, 0.4241], ["Si", 0.7851, 0.2647, 0.4293], ["Si", 0.5194, 0.5292, 0.4334], ["Si", 0.7381, 0.7238, 0.4288], ["Ge", 0.1204, 0.3739, 0.3853], ["Si", 0.3673, 0.1237, 0.3812], ["Ge", 0.1181, 0.8693, 0.3878], ["Si", 0.3831, 0.6269, 0.3854], ["Ge", 0.6189, 0.3675, 0.3922], ["Si", 0.8862, 0.13, 0.3842], ["Ge", 0.6253, 0.874, 0.3889], ["Si", 0.8665, 0.6248, 0.3809], ["Si", 0.0013, 0.2513, 0.3397], ["Ge", 0.2435, 0.9947, 0.3403], ["Si", 0.9976, 0.7483, 0.3415], ["Ge", 0.2523, 0.5024, 0.3424], ["Si", 0.4992, 0.2496, 0.3429], ["Ge", 0.7515, 0.0018, 0.3435], ["Si", 0.503, 0.7522, 0.3418], ["Ge", 0.7414, 0.4916, 0.3416], ["Si", 0.1236, 0.1264, 0.2984], ["Si", 0.3764, 0.3736, 0.2984], ["Si", 0.1236, 0.6264, 0.2984], ["Si", 0.3764, 0.8736, 0.2984], ["Si", 0.6236, 0.1264, 0.2984], ["Si", 0.8764, 0.3736, 0.2984], ["Si", 0.6236, 0.6264, 0.2984], ["Si", 0.8764, 0.8736, 0.2984], ["Si", 0.9986, 0.0014, 0.2567], ["Si", 0.2514, 0.2486, 0.2567], ["Si", 0.9986, 0.5014, 0.2567], ["Si", 0.2514, 0.7486, 0.2567], ["Si", 0.4986, 0.0014, 0.2567], ["Si", 0.7514, 0.2486, 0.2567], ["Si", 0.4986, 0.5014, 0.2567], ["Si", 0.7514, 0.7486, 0.2567], ["Ge", 0.1236, 0.3736, 0.2141], ["Si", 0.3764, 0.1264, 0.2141], ["Ge", 0.1236, 0.8736, 0.2141], ["Si", 0.3764, 0.6264, 0.2141], ["Ge", 0.6236, 0.3736, 0.2141], ["Si", 0.8764, 0.1264, 0.2141], ["Ge", 0.6236, 0.8736, 0.2141], ["Si", 0.8764, 0.6264, 0.2141], ["Si", 0.9986, 0.2486, 0.1705], ["Ge", 0.2514, 0.0014, 0.1705], ["Si", 0.9986, 0.7486, 0.1705], ["Ge", 0.2514, 0.5014, 0.1705], ["Si", 0.4986, 0.2486, 0.1705], ["Ge", 0.7514, 0.0014, 0.1705], ["Si", 0.4986, 0.7486, 0.1705], ["Ge", 0.7514, 0.5014, 0.1705], ["Si", 0.1236, 0.1264, 0.1279], ["Si", 0.3764, 0.3736, 0.1279], ["Si", 0.1236, 0.6264, 0.1279], ["Si", 0.3764, 0.8736, 0.1279], ["Si", 0.6236, 0.1264, 0.1279], ["Si", 0.8764, 0.3736, 0.1279], ["Si", 0.6236, 0.6264, 0.1279], ["Si", 0.8764, 0.8736, 0.1279], ["Si", 0.9934, 0.0085, 0.085], ["Si", 0.2513, 0.2507, 0.0832], ["Si", 0.9992, 0.5027, 0.0848], ["Si", 0.2498, 0.7526, 0.0884], ["Si", 0.4926, 0.0097, 0.0865], ["Si", 0.7547, 0.2467, 0.0859], ["Si", 0.5021, 0.499, 0.085], ["Si", 0.7502, 0.7497, 0.085], ["Ge", 0.1116, 0.3657, 0.0402], ["Si", 0.3901, 0.1417, 0.0381], ["Ge", 0.1266, 0.8805, 0.0459], ["Si", 0.3767, 0.6343, 0.047], ["Ge", 0.6314, 0.3696, 0.0413], ["Si", 0.885, 0.143, 0.0398], ["Ge", 0.6137, 0.8774, 0.0469], ["Si", 0.8851, 0.6377, 0.0408], ["Si", 0.9905, 0.2846, 0.979], ["Ge", 0.2711, 0.9908, 0.0018], ["Si", 0.0285, 0.7497, 0.9979], ["Ge", 0.2355, 0.5236, 0.0052], ["Si", 0.5456, 0.2331, 0.9899], ["Ge", 0.7373, 0.0106, 0.006], ["Si", 0.4749, 0.7748, 0.003], ["Ge", 0.7774, 0.4885, 0.9995], ["O", 0.4921, 0.9449, 0.7898], ["O", 0.7551, 0.1173, 0.8022], ["O", 0.868, 0.3902, 0.444], ["Ho", 0.5188, 0.3032, 0.8705], ["Ho", 0.7205, 0.6997, 0.5764], ["O", 0.1208, 0.6376, 0.981], ["O", 0.4533, 0.3992, 0.5838], ["O", 0.5101, 0.3039, 0.7917], ["O", 0.4554, 0.8142, 0.6415], ["O", 0.7988, 0.3101, 0.7159], ["Mg", 0.526, 0.8518, 0.9145], ["Ho", 0.2375, 0.4892, 0.4776], ["O", 0.8619, 0.0675, 0.6369], ["O", 0.2883, 0.2952, 0.4646], ["Ho", 0.03, 0.4773, 0.8049], ["Ho", 0.6737, 0.956, 0.7586], ["Ho", 0.6092, 0.2522, 0.586], ["O", 0.8231, 0.0092, 0.7188], ["Mg", 0.4607, 0.0507, 0.672], ["O", 0.0964, 0.8901, 0.6356], ["O", 0.4488, 0.594, 0.791], ["O", 0.326, 0.2707, 0.7209], ["O", 0.9998, 0.6819, 0.8047], ["O", 0.8159, 0.7636, 0.4685], ["Mg", 0.8269, 0.9803, 0.5846], ["Mg", 0.9269, 0.0896, 0.763], ["Ho", 0.8657, 0.4765, 0.5163], ["O", 0.2763, 0.0975, 0.8109], ["O", 0.3221, 0.0078, 0.7104], ["O", 0.8603, 0.8118, 0.6127], ["Mg", 0.9732, 0.3104, 0.7312], ["Mg", 0.2381, 0.2674, 0.8316], ["Mg", 0.6079, 0.6519, 0.6933], ["O", 0.1287, 0.805, 0.5463], ["Ho", 0.9408, 0.2245, 0.6005], ["Ho", 0.3663, 0.9369, 0.8423], ["O", 0.1381, 0.9008, 0.8701], ["Ho", 0.6954, 0.9762, 0.8555], ["O", 0.9502, 0.3188, 0.5395], ["O", 0.4431, 0.5815, 0.7009], ["O", 0.0965, 0.1921, 0.8622], ["Ho", 0.732, 0.1545, 0.6787], ["O", 0.0529, 0.4659, 0.7353], ["O", 0.6262, 0.7786, 0.7344], ["Ho", 0.006, 0.766, 0.4939], ["O", 0.515, 0.0101, 0.8812], ["O", 0.9157, 0.6549, 0.5442], ["Ho", 0.4249, 0.7516, 0.7546], ["O", 0.022, 0.5528, 0.4669], ["O", 0.3197, 0.5065, 0.9598], ["O", 0.2201, 0.4915, 0.5395], ["O", 0.9694, 0.9804, 0.4749], ["O", 0.6856, 0.816, 0.8917], ["O", 0.4494, 0.6772, 0.561], ["O", 0.382, 0.7787, 0.8884], ["Ho", 0.0354, 0.5267, 0.9186], ["O", 0.0129, 0.8237, 0.954], ["Mg", 0.3733, 0.0973, 0.5117], ["O", 0.1297, 0.1244, 0.4404], ["Ho", 0.0966, 0.6061, 0.6922], ["Ho", 0.425, 0.6153, 0.6268], ["O", 0.7118, 0.5572, 0.955], ["Ho", 0.1902, 0.1979, 0.9209], ["O", 0.2346, 0.7422, 0.721], ["Ho", 0.9335, 0.8095, 0.8545], ["O", 0.9726, 0.7527, 0.7183], ["O", 0.3687, 0.8758, 0.4381], ["O", 0.7797, 0.8414, 0.8082], ["Ho", 0.8112, 0.6783, 0.7643], ["O", 0.4485, 0.5082, 0.4773], ["Ho", 0.9246, 0.9055, 0.6712], ["O", 0.1664, 0.6312, 0.8866], ["O", 0.245, 0.1692, 0.5442], ["O", 0.8833, 0.3888, 0.9717], ["O", 0.2183, 0.018, 0.9506], ["O", 0.0186, 0.9662, 0.7927], ["O", 0.4977, 0.0538, 0.4666], ["O", 0.6723, 0.8948, 0.5572], ["Ho", 0.1146, 0.809, 0.7711], ["O", 0.8102, 0.51, 0.8024], ["O", 0.9655, 0.5625, 0.6425], ["Mg", 0.9319, 0.9901, 0.9387], ["Ho", 0.7256, 0.3286, 0.7831], ["Mg", 0.1155, 0.0397, 0.8341], ["Ho", 0.5076, 0.5223, 0.9443], ["Ho", 0.2021, 0.1642, 0.6826], ["O", 0.7901, 0.9144, 0.966], ["O", 0.2294, 0.7089, 0.4723], ["O", 0.2893, 0.7807, 0.8052], ["O", 0.738, 0.56, 0.7175], ["O", 0.6333, 0.6231, 0.4424], ["O", 0.2227, 0.6589, 0.6355], ["Mg", 0.7596, 0.7301, 0.9363], ["Ho", 0.3902, 0.4392, 0.7553], ["O", 0.8821, 0.0128, 0.8796], ["O", 0.5204, 0.1206, 0.545], ["O", 0.9649, 0.417, 0.8683], ["O", 0.7644, 0.3078, 0.6272], ["O", 0.1303, 0.2573, 0.6251], ["Mg", 0.801, 0.4997, 0.8639], ["Ho", 0.2716, 0.8532, 0.665], ["O", 0.7755, 0.187, 0.4719], ["O", 0.1003, 0.3526, 0.9506], ["O", 0.6311, 0.1163, 0.9798], ["O", 0.3206, 0.0323, 0.6279], ["Ho", 0.8984, 0.2206, 0.8571], ["Ho", 0.7951, 0.4783, 0.6625], ["Ho", 0.4885, 0.948, 0.5881], ["O", 0.0396, 0.1534, 0.7167], ["O", 0.9881, 0.0583, 0.5625], ["Ho", 0.4137, 0.1261, 0.7606], ["O", 0.5234, 0.3121, 0.9481], ["O", 0.7672, 0.1409, 0.5545], ["O", 0.9399, 0.2783, 0.7914], ["Ho", 0.2093, 0.8009, 0.9213], ["O", 0.5777, 0.1051, 0.6304], ["O", 0.6885, 0.5185, 0.5414], ["Ho", 0.6625, 0.0442, 0.508], ["Ho", 0.3375, 0.6083, 0.8474], ["Mg", 0.9211, 0.1516, 0.5144], ["O", 0.4865, 0.4955, 0.8803], ["Mg", 0.3056, 0.7613, 0.5318], ["Ho", 0.1757, 0.0034, 0.5751], ["O", 0.9818, 0.1609, 0.9505], ["O", 0.6477, 0.6085, 0.6338], ["O", 0.3466, 0.9331, 0.5407], ["O", 0.5416, 0.7271, 0.961], ["O", 0.721, 0.33, 0.8574], ["Ho", 0.0393, 0.7085, 0.5986], ["Mg", 0.5069, 0.5196, 0.5378], ["O", 0.3667, 0.8624, 0.9825], ["Ho", 0.2569, 0.3321, 0.5768], ["O", 0.3328, 0.2608, 0.8819], ["O", 0.5728, 0.092, 0.7181], ["O", 0.238, 0.4368, 0.8082], ["O", 0.8819, 0.6477, 0.8955]]}, "structure_after_r2scan": {"lattice_angstrom": [[10.99, 0.0, 0.0], [0.0, 10.99, 0.0], [0.0, 0.0, 32.229]], "sites_fractional": [["Si", 0.0223, 0.0213, 0.4301], ["Si", 0.2285, 0.2263, 0.425], ["Si", 0.9716, 0.485, 0.424], ["Si", 0.2745, 0.7644, 0.4273], ["Si", 0.4678, 0.9793, 0.4236], ["Si", 0.7853, 0.2607, 0.43], ["Si", 0.5214, 0.5298, 0.4329], ["Si", 0.741, 0.7222, 0.4294], ["Ge", 0.1193, 0.3719, 0.3846], ["Si", 0.3688, 0.1229, 0.3822], ["Ge", 0.1185, 0.8662, 0.3881], ["Si", 0.3845, 0.6266, 0.3853], ["Ge", 0.6191, 0.3653, 0.3934], ["Si", 0.8868, 0.1282, 0.3847], ["Ge", 0.6274, 0.8714, 0.3889], ["Si", 0.8682, 0.6223, 0.3817], ["Si", 0.9997, 0.2495, 0.3394], ["Ge", 0.2441, 0.9947, 0.3408], ["Si", 0.997, 0.7468, 0.3414], ["Ge", 0.2523, 0.5023, 0.3424], ["Si", 0.499, 0.249, 0.3428], ["Ge", 0.7519, 0.0016, 0.3432], ["Si", 0.5035, 0.7519, 0.3414], ["Ge", 0.7413, 0.4905, 0.3421], ["Si", 0.1236, 0.1264, 0.2984], ["Si", 0.3764, 0.3736, 0.2984], ["Si", 0.1236, 0.6264, 0.2984], ["Si", 0.3764, 0.8736, 0.2984], ["Si", 0.6236, 0.1264, 0.2984], ["Si", 0.8764, 0.3736, 0.2984], ["Si", 0.6236, 0.6264, 0.2984], ["Si", 0.8764, 0.8736, 0.2984], ["Si", 0.9986, 0.0014, 0.2567], ["Si", 0.2514, 0.2486, 0.2567], ["Si", 0.9986, 0.5014, 0.2567], ["Si", 0.2514, 0.7486, 0.2567], ["Si", 0.4986, 0.0014, 0.2567], ["Si", 0.7514, 0.2486, 0.2567], ["Si", 0.4986, 0.5014, 0.2567], ["Si", 0.7514, 0.7486, 0.2567], ["Ge", 0.1236, 0.3736, 0.2141], ["Si", 0.3764, 0.1264, 0.2141], ["Ge", 0.1236, 0.8736, 0.2141], ["Si", 0.3764, 0.6264, 0.2141], ["Ge", 0.6236, 0.3736, 0.2141], ["Si", 0.8764, 0.1264, 0.2141], ["Ge", 0.6236, 0.8736, 0.2141], ["Si", 0.8764, 0.6264, 0.2141], ["Si", 0.9986, 0.2486, 0.1705], ["Ge", 0.2514, 0.0014, 0.1705], ["Si", 0.9986, 0.7486, 0.1705], ["Ge", 0.2514, 0.5014, 0.1705], ["Si", 0.4986, 0.2486, 0.1705], ["Ge", 0.7514, 0.0014, 0.1705], ["Si", 0.4986, 0.7486, 0.1705], ["Ge", 0.7514, 0.5014, 0.1705], ["Si", 0.1236, 0.1264, 0.1279], ["Si", 0.3764, 0.3736, 0.1279], ["Si", 0.1236, 0.6264, 0.1279], ["Si", 0.3764, 0.8736, 0.1279], ["Si", 0.6236, 0.1264, 0.1279], ["Si", 0.8764, 0.3736, 0.1279], ["Si", 0.6236, 0.6264, 0.1279], ["Si", 0.8764, 0.8736, 0.1279], ["Si", 0.9941, 0.0075, 0.0846], ["Si", 0.2522, 0.2496, 0.083], ["Si", 0.0011, 0.5007, 0.0848], ["Si", 0.2502, 0.7527, 0.088], ["Si", 0.4938, 0.0072, 0.0859], ["Si", 0.7554, 0.2447, 0.0859], ["Si", 0.5028, 0.4981, 0.0851], ["Si", 0.7506, 0.7484, 0.0849], ["Ge", 0.1148, 0.3655, 0.0398], ["Si", 0.3881, 0.1379, 0.0367], ["Ge", 0.125, 0.8775, 0.0446], ["Si", 0.3788, 0.6332, 0.0471], ["Ge", 0.6306, 0.3675, 0.0413], ["Si", 0.8849, 0.1406, 0.0389], ["Ge", 0.6142, 0.874, 0.046], ["Si", 0.8855, 0.634, 0.0405], ["Si", 0.994, 0.278, 0.9803], ["Ge", 0.2708, 0.9836, 0.0001], ["Si", 0.0297, 0.7428, 0.9971], ["Ge", 0.2395, 0.5218, 0.0056], ["Si", 0.546, 0.2301, 0.9902], ["Ge", 0.7379, 0.0079, 0.0058], ["Si", 0.4763, 0.77, 0.002], ["Ge", 0.7799, 0.4825, 0.0], ["O", 0.4906, 0.9325, 0.7867], ["O", 0.7575, 0.1071, 0.8002], ["O", 0.8693, 0.3859, 0.4451], ["Ho", 0.5186, 0.3011, 0.8686], ["Ho", 0.7287, 0.6864, 0.5761], ["O", 0.1239, 0.6329, 0.98], ["O", 0.4624, 0.3672, 0.5781], ["O", 0.5086, 0.2938, 0.7923], ["O", 0.4586, 0.802, 0.6423], ["O", 0.7978, 0.2999, 0.7158], ["Mg", 0.5336, 0.8356, 0.9107], ["Ho", 0.2418, 0.4869, 0.4768], ["O", 0.8669, 0.0544, 0.6365], ["O", 0.2835, 0.2982, 0.4639], ["Ho", 0.0309, 0.4678, 0.8049], ["Ho", 0.6744, 0.9441, 0.7572], ["Ho", 0.6203, 0.234, 0.5841], ["O", 0.8237, 0.9969, 0.7173], ["Mg", 0.4623, 0.049, 0.6712], ["O", 0.1002, 0.8801, 0.6364], ["O", 0.4489, 0.5816, 0.7913], ["O", 0.3268, 0.2607, 0.721], ["O", 0.9997, 0.6715, 0.8054], ["O", 0.8193, 0.7626, 0.4692], ["Mg", 0.8346, 0.9666, 0.5843], ["Mg", 0.9285, 0.0795, 0.7609], ["Ho", 0.8733, 0.4659, 0.5167], ["O", 0.2796, 0.0834, 0.8111], ["O", 0.3219, 0.005, 0.7091], ["O", 0.8665, 0.7989, 0.6132], ["Mg", 0.9727, 0.3065, 0.7308], ["Mg", 0.2398, 0.2538, 0.8315], ["Mg", 0.6142, 0.6398, 0.6933], ["O", 0.1325, 0.7953, 0.5468], ["Ho", 0.9491, 0.2096, 0.6002], ["Ho", 0.372, 0.9248, 0.8398], ["O", 0.1259, 0.8802, 0.8692], ["Ho", 0.7031, 0.9679, 0.8533], ["O", 0.9526, 0.3064, 0.5401], ["O", 0.4475, 0.5713, 0.7018], ["O", 0.0984, 0.1796, 0.8624], ["Ho", 0.7373, 0.1437, 0.678], ["O", 0.0539, 0.4622, 0.7358], ["O", 0.6292, 0.7653, 0.735], ["Ho", 0.0106, 0.755, 0.4944], ["O", 0.5215, 0.9907, 0.8779], ["O", 0.9218, 0.6445, 0.5447], ["Ho", 0.4269, 0.7359, 0.7539], ["O", 0.0248, 0.5476, 0.4674], ["O", 0.325, 0.501, 0.9607], ["O", 0.2264, 0.477, 0.5385], ["O", 0.9726, 0.9759, 0.4752], ["O", 0.7001, 0.8062, 0.8901], ["O", 0.4507, 0.6576, 0.5623], ["O", 0.3814, 0.7684, 0.8871], ["Ho", 0.0356, 0.5142, 0.9186], ["O", 0.0105, 0.8143, 0.9528], ["Mg", 0.3851, 0.0709, 0.5124], ["O", 0.1295, 0.1226, 0.4408], ["Ho", 0.0984, 0.6014, 0.6927], ["Ho", 0.4265, 0.6119, 0.6281], ["O", 0.7115, 0.5506, 0.956], ["Ho", 0.1912, 0.1898, 0.9208], ["O", 0.2383, 0.7366, 0.7212], ["Ho", 0.9296, 0.7931, 0.8556], ["O", 0.9777, 0.7438, 0.719], ["O", 0.3675, 0.8759, 0.4389], ["O", 0.7825, 0.8333, 0.8068], ["Ho", 0.8172, 0.6685, 0.7637], ["O", 0.4504, 0.5056, 0.4767], ["Ho", 0.9274, 0.8932, 0.6707], ["O", 0.1681, 0.6171, 0.887], ["O", 0.2529, 0.1477, 0.5411], ["O", 0.8891, 0.3864, 0.9721], ["O", 0.2187, 0.0081, 0.9484], ["O", 0.0266, 0.9598, 0.7894], ["O", 0.5077, 0.0425, 0.4668], ["O", 0.6786, 0.8781, 0.5579], ["Ho", 0.1163, 0.7975, 0.772], ["O", 0.8131, 0.4992, 0.8011], ["O", 0.9701, 0.5554, 0.643], ["Mg", 0.9328, 0.985, 0.9378], ["Ho", 0.7279, 0.3146, 0.7828], ["Mg", 0.1146, 0.0249, 0.8346], ["Ho", 0.5102, 0.5139, 0.9441], ["Ho", 0.2037, 0.1573, 0.6822], ["O", 0.7902, 0.9127, 0.9654], ["O", 0.2302, 0.705, 0.4722], ["O", 0.2918, 0.7671, 0.805], ["O", 0.7513, 0.5539, 0.7153], ["O", 0.6353, 0.6227, 0.4432], ["O", 0.2265, 0.654, 0.6361], ["Mg", 0.7646, 0.7209, 0.9368], ["Ho", 0.3895, 0.4265, 0.7567], ["O", 0.8842, 0.0083, 0.8784], ["O", 0.5316, 0.0971, 0.5455], ["O", 0.9675, 0.4054, 0.8679], ["O", 0.7729, 0.2937, 0.6267], ["O", 0.1415, 0.2395, 0.622], ["Mg", 0.8029, 0.4875, 0.8627], ["Ho", 0.2751, 0.8464, 0.6653], ["O", 0.7737, 0.1801, 0.4721], ["O", 0.1044, 0.3445, 0.9506], ["O", 0.6332, 0.115, 0.9799], ["O", 0.3282, 0.0187, 0.6267], ["Ho", 0.9014, 0.2117, 0.8559], ["Ho", 0.7997, 0.4688, 0.6605], ["Ho", 0.4969, 0.9359, 0.5892], ["O", 0.0391, 0.1514, 0.7143], ["O", 0.9968, 0.0466, 0.563], ["Ho", 0.4142, 0.1146, 0.7597], ["O", 0.5257, 0.3081, 0.9478], ["O", 0.7748, 0.1218, 0.5535], ["O", 0.9406, 0.2717, 0.7912], ["Ho", 0.2076, 0.7886, 0.9198], ["O", 0.5844, 0.0945, 0.6303], ["O", 0.6969, 0.5081, 0.5412], ["Ho", 0.6717, 0.0251, 0.5076], ["Ho", 0.3376, 0.5999, 0.8473], ["Mg", 0.928, 0.1381, 0.5141], ["O", 0.4868, 0.4897, 0.8801], ["Mg", 0.31, 0.745, 0.533], ["Ho", 0.1837, 0.9904, 0.5751], ["O", 0.9869, 0.1536, 0.9512], ["O", 0.6529, 0.5964, 0.6332], ["O", 0.3552, 0.9136, 0.5431], ["O", 0.5426, 0.7206, 0.96], ["O", 0.7229, 0.3188, 0.8561], ["Ho", 0.0445, 0.7007, 0.5994], ["Mg", 0.5131, 0.503, 0.5377], ["O", 0.3661, 0.8551, 0.9822], ["Ho", 0.2666, 0.3125, 0.5723], ["O", 0.3362, 0.2496, 0.8814], ["O", 0.5752, 0.0843, 0.7178], ["O", 0.2391, 0.4244, 0.8079], ["O", 0.8835, 0.6323, 0.8954]]}, "definitions": "The barrier for holes is the channel's valence edge less the insulator's, and that for electrons is the insulator's conduction edge less the channel's. By our own rule, the glass's valence edge passes over one filled level for every 20 anions, which in oxides usually puts it 0.2 to 0.7 eV under the highest, and with nitrogen can put it further. Its conduction edge passes over up to as many empty levels that are spread over fewer than ten atoms.", "run_times": ["r²SCAN and HSE06 on the channel's crystal in our DFT code (8 atoms): 120 s on 16 vCPUs (Intel Xeon).", "melt, quench and vibrations of the glass with PET-MAD, 6 runs (101 atoms): 1,040 to 2,885 s each on 4 vCPUs (AMD EPYC, Intel Xeon).", "r²SCAN relaxation of the glass in our DFT code, 6 runs (101 atoms): 132 to 506 s each on 16 vCPUs (AMD EPYC, Intel Xeon).", "levels of the glass in our DFT code, once with HSE06 and twice with dielectric-dependent PBE0, 6 runs (101 atoms): 210 to 585 s each on 16 vCPUs (AMD EPYC, Intel Xeon).", "melt and quench of the insulator on the channel with PET-MAD, 10 runs (224 atoms): 573 to 1,198 s each on 16 vCPUs (AMD EPYC, Intel Xeon).", "r²SCAN relaxation of the stack in our DFT code, 10 runs (224 atoms): 198 to 534 s each on 16 vCPUs (AMD EPYC, Intel Xeon)."]}